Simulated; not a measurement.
{"formula": "Ba2CePuO6", "space_group": "P2_1/c", "property": "magnetic ordering temperature, exchange couplings and magnons", "method": {"name": "r²SCAN+U (U = 1 eV on Ce and 1 eV on Pu) fit to collinear orders' energies, with a classical Monte Carlo", "program": "The DFT code and UppASD 6.0.2", "known_error": "Our tests had too few crystals with such spins to give its error."}, "notes": ["These values belong to the calculated collinear order, which may well not be the real one, and another order would have others.", "The couplings are from the energies of collinear orders, with the relaxed crystal held. 17 runs were made, in cells of up to 40 atoms. The k-meshes have 16 to 36 points.", "The Curie–Weiss temperature is much rougher than an ordering temperature, and can have the wrong sign where couplings compete.", "With the same couplings, quantum spins S would have mean-field and Curie–Weiss temperatures (S + 1)/S times as large as these classical ones.", "With a U the couplings and magnons may still be too strong. Classical spins order too low, which can hide that in the temperature.", "The remaining notes are on the crystal's structure and ground state.", "In our tests on UO₂, CeO₂ and CeF₃, the gap in r²SCAN+U was about 1 to 3 eV too narrow (against the measured gaps in Chen and Kaltsoyannis, J. Phys. Chem. C 126, 11426, 2022; Lukens et al., Chemical Science, 2023; and Itoh et al., Journal of Luminescence, 2009).", "With spin–orbit coupling a gap in r²SCAN+U is usually too narrow, so it needn't be nearer the real one than the gap without.", "r²SCAN+U can choose the wrong magnetic order, or give one to a crystal that really has none."], "caution": "Some of these results are doubtful; see the notes after them.", "structure": {"cell": {"a": 6.25, "b": 6.205, "c": 10.804, "beta": 125.62}, "sites": [["Ba", "4e", 0.2583, 0.0157, 0.7486], ["Ce", "2a", 0, 0, 0], ["Pu", "2d", 0.5, 0, 0.5], ["O", "4e", 0.1731, 0.0118, 0.2509], ["O", "4e", 0.2767, 0.7288, 0.0446], ["O", "4e", 0.3138, 0.2336, 0.0455]], "relaxed_in": "r²SCAN+U (U = 1 eV on Ce and 1 eV on Pu)", "starting_structure": "a calculated one from the Alexandria database"}, "values": {"curie_temperature_K": null}, "ground_state": {"method": "r²SCAN+U", "program": "dft", "energy_above_hull_meV_per_atom": 0, "magnetic_order": "ferromagnetic", "kind_of_order_is_decided_in_this_method": false}, "notes_on_the_results": {"notes": ["Because of the f moments of Pu, none of the figures below is given as a value.", "They are fitted to E = −Σ J e·e over pairs of unit vectors, so a positive J favours parallel spins. There are 6 couplings, out to 8.8 Å, which take in those of longer bonds. The fit has no separate term for one bond within that reach, at 8.81 Å, so its coupling is either missing or taken in by others. The fit misses the energies by 0.00 meV per spin, where those energies span 0.78 meV per spin. The spins are Pu 4.0 μB, by the orders' net moments. Spin–orbit coupling is left out, and the functional describes the f moments of Pu badly, so what follows may be far from the truth.", "The chief couplings in meV, each with the first atom's number of such neighbours: Pu–Pu −0.10 (2 at 6.21 Å), +0.02 (4 at 6.21 Å), +0.12 (4 at 6.23 Å), +0.09 (2 at 6.25 Å), +0.10 (2 at 8.78 Å), −0.03 (2 at 8.81 Å).", "All of one atom's couplings add up to: Pu +0.65 meV.", "Cooled in UppASD, the model ends in a spiral with a period of about 19 Å, 0.06 meV per spin below this order. That gain is 16.0% of the cooled state's energy. In that state the Pu–Pu pairs at 6.21 Å that are parallel in this order have a mean cosine of +0.17, and the Pu–Pu pairs at 6.23 Å that are parallel in this order have a mean cosine of +0.50.", "In a classical Monte Carlo (UppASD) the cooled state orders at 2.0 K, against 3.0 K in mean field. That state isn't the collinear order that was calculated. The Curie–Weiss temperature is +2.5 K for these classical spins.", "The fit has strong couplings of opposite signs at about 8.8 Å. They may stand in for a longer bond that it lacks, in which case its ordering temperature and magnons may be far off.", "The remaining notes are on the crystal's structure and ground state.", "Learned potentials relaxed some other structures of this formula and put them higher, and DFT didn't calculate them, so one may still be lower.", "The ground state's moments on plutonium are the spins alone, without the orbital moments that spin–orbit coupling brings. The real moments on plutonium, and their order, may be quite different, or they may vanish.", "The magnetic order is undecided, since the lowest states are too close to rank with confidence.", "The gap depends on the order: in r²SCAN+U and on the same k-points, another state, with opposed spins and no net moment, has a gap that is 0.06 eV wider."]}, "run_times": {"this_property": ["r²SCAN+U single point, 16 runs (spin-polarised): from 45 s to 3.3 min (both of those: 40 atoms, 18 k-points) on 16 vCPUs, summing to 27 min.", "r²SCAN+U single point (20 atoms, 36 k-points, spin-polarised): 93 s on 4 vCPUs (Intel Xeon).", "UppASD, classical Heisenberg Monte Carlo temperature scan with the model's ground state (2 spins and 16 couplings per cell, supercells of some thousands of spins): 18 s on 16 vCPUs (Intel Xeon).", "Together these used 7.5 vCPU-hours."]}}